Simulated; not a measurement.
{"formula": "BiPdPtO6", "space_group": "P-31c", "property": "optical response and colour of a metal", "method": {"name": "r²SCAN", "program": "dft", "known_error": "In our tests on 21 metals, its reflectance near 633 nm missed the measured one by 4 percentage points in the median, but by 19 to 28 in copper, TiN and AuAl₂, and in an earlier test by 38 in VN."}, "notes": ["The spectrum is that of independent particles, without local fields or spin–orbit coupling. The free electrons' damping isn't calculated, but taken as 0.1 eV. The transitions between bands are smeared by 0.1 eV, and their lifetimes, which would smooth peaks and dips, are left out.", "A reflectance is a flat surface's at normal incidence, and the colour is that of its mirror reflection in daylight. They and ε are means over polarisations. The film is free-standing and has that mean ε, and the sunlight is AM1.5G. The sphere is far smaller than the wavelength, and a value for a range is a mean over photon energy. The dip is the lowest clear local minimum from 390 to 750 nm, and its place is only rough.", "The lowest plasmon is taken as the first energy at which ε₁ rises through zero with an ε₂ under 2, or under 5 if that zero is sharp. The strongest peak of energy loss can lie far higher."], "structure": {"cell": {"a": 5.231, "c": 9.441}, "sites": [["Bi", "2b", 0, 0, 0], ["Pd", "2c", "1/3", "2/3", 0.25], ["Pt", "2d", "2/3", "1/3", 0.25], ["O", "12i", 0.0004, 0.3632, 0.6354]], "relaxed_in": "r²SCAN", "starting_structure": "a calculated one from the Alexandria database"}, "values": {"unscreened_plasma_energy_of_free_electrons_eV": 2.43, "least_unscreened_plasma_energy_over_polarisations_eV": 1.9, "polarisation_of_plasmon_and_onset": "along c", "lowest_plasmon_eV": 1.32, "interband_onset_eV": null, "width_of_clear_window_above_plasmon_eV": 0.0, "reflectance_percent": {"450 nm": 24, "550 nm": 26, "633 nm": 28, "650 nm": 27}, "permittivity_at_633_nm": {"ε1": 7.7, "ε2": 5.5}, "dip_in_reflectance": {"wavelength_nm": 440, "reflectance_percent": 24}, "interband_ε2": {"0.5 eV": 11, "0.75 eV": 11, "1 eV": 6.0, "1.25 eV": 3.1, "1.5 eV": 3.8, "2 eV": 5.9, "3 eV": 4.1, "5 eV": 7.4}, "colour_CIELAB": {"L*": 59, "a*": 0, "b*": 4, "C*": 4}, "sunlight_absorbed_by_an_opaque_piece_percent": 70, "daylight_through_a_10_nm_film_percent": 55, "width_of_hyperbolic_range_eV": 0.01, "absorption_of_a_small_sphere_in_water_um2_per_um3": {"400 to 700 nm": 10, "700 to 1350 nm": 9.3}, "mean_interband_ε2_from_800_to_2500_nm": 6.8}, "ground_state": {"method": "r²SCAN", "program": "dft", "energy_above_hull_meV_per_atom": 39, "magnetic_order": "none"}, "notes_on_the_results": {"notes": ["The free electrons' plasma energy is 2.43 eV (1.9 across c and 3.2 along c). The plasmon is given for light polarised along c, where the crystal conducts best. With the transitions between bands, the lowest plasmon lies at 1.32 eV, where that polarisation's ε₁ rises through zero and ε₂, with the free electrons' part, is 1.7. By axis, the lowest plasmons are: none under 8 eV (a zero at 0.38 eV is too damped) across c and 1.32 eV along c.", "Up to 8 eV, the mean ε₂ of the transitions between bands has local peaks of 12 at 0.6 eV, 6.1 at 2.1 eV and 9.6 at 3.9 eV. For light polarised along c, the ε₂ of the transitions between bands is already over 1 at 0.3 eV, the lowest energy that is looked at, so no onset is given. It is over 1 at the plasmon, so no clear window, in which it would stay under 1, opens there.", "At 633 nm, by axis, ε is 9.0 + 6.5i across c and 5.0 + 3.5i along c. Depending on the polarisation, it reflects 31% across c and 20% along c, a contrast of 11 points.", "Between 0.5 and 5 eV, a small sphere of it in water absorbs with its most prominent peak at 1.17 eV, where its cross-section for each volume is 19 μm² per μm³ and ε is −2.9 + 2.7i for the polarisation that absorbs most. By 5 eV that cross-section has risen further, to 43. The sphere's plasmon needs ε₁ near −3.5 and a small ε₂.", "From 0.39 eV to 1.31 eV, ε₁ is negative for one polarisation and positive for another, and that is the widest of several such stretches. But to count as hyperbolic it has to be larger in size than ε₂ in both, and no such range is 0.05 eV wide. Within that stretch it comes nearest at 1.19 eV, where ε is 5.0 + 4.8i across c and −2.5 + 2.5i along c.", "The remaining notes are on the crystal's structure and ground state.", "Spin–orbit coupling takes the ground state's density of states at the Fermi level from 0.23 to 0.27 per eV per atom."]}, "run_times": {"this_property": ["r²SCAN single point with independent-particle optics (18 atoms, 324 k-points, 180 bands, k·p interpolation between the k-points): 2.7 min on 4 vCPUs (AMD EPYC)."]}}